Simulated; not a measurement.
{"formula": "ZnTiAs2O6", "space_group": "Cm", "property": "electronic permittivity and Born charges", "method": {"name": "HSE06 perturbation theory, with the ions held, on the structure from r²SCAN", "program": "dft", "known_error": "In our tests of HSE06 on 19 crystals without moments, the electronic permittivity was typically 2% from the measured one, and at worst 35% too low."}, "notes": ["The indices and the reflectance, at normal incidence, hold well below the gap and above the vibrations, and the polarisability is by Clausius and Mossotti's relation. A single permittivity is a mean over directions, and the single index and the reflectance follow from the mean electronic permittivity. The principal indices are listed lowest first, and the birefringence is their spread.", "Tensors have x along a and y in the plane of a and b, and a Born tensor is that of the atom at its site's listed position, with a row for each direction of the field. An element's sites are numbered in the structure's order.", "The structure's stability wasn't tested in HSE06.", "The remaining notes are on the crystal's structure and ground state.", "In a wide-gap oxide of Ti, V, Nb, Ta, Mo or W, the gap in r²SCAN is typically 0 to 15% below the measured edge of absorption, by our tests."], "structure": {"cell": {"a": 9.525, "b": 5.705, "c": 6.402, "beta": 128.25}, "sites": [["Zn", "2a", 0, 0, 0], ["Ti", "2a", 0.4969, 0, 0.5647], ["As", "2a", 0.1756, 0, 0.5988], ["As", "2a", 0.6842, 0, 0.0921], ["O", "2a", 0.2411, 0, 0.385], ["O", "2a", 0.7604, 0, 0.8926], ["O", "4b", 0.0221, 0.2413, 0.4169], ["O", "4b", 0.0245, 0.2829, 0.8618]], "relaxed_in": "r²SCAN", "starting_structure": "a calculated one from the Alexandria database"}, "values": {"electronic_permittivity": 3.93, "refractive_index": 1.98, "principal_refractive_indices": [1.87, 2.007, 2.066], "birefringence": 0.195, "reflectance_below_the_gap": 0.109, "electronic_polarisability_Å3_per_formula_unit": 16.1, "electronic_permittivity_tensor": [[4.02, 0, 0.08], [0, 4.27, 0], [0.08, 0, 3.51]], "born_charges_e": [{"site": "Zn", "mean": 2.57, "tensor": [[2.63, 0, 0.07], [0, 2.8, 0], [0.14, 0, 2.27]]}, {"site": "Ti", "mean": 4.85, "tensor": [[4.8, 0, -0.05], [0, 5.68, 0], [0.09, 0, 4.08]]}, {"site": "As1", "mean": 3.38, "tensor": [[3.9, 0, 0.18], [0, 4.28, 0], [0.01, 0, 1.95]]}, {"site": "As2", "mean": 2.37, "tensor": [[2.21, 0, 0.27], [0, 2.19, 0], [0.24, 0, 2.72]]}, {"site": "O1", "mean": -2.36, "tensor": [[-3.89, 0, 0.1], [0, -1.08, 0], [-0.44, 0, -2.1]]}, {"site": "O2", "mean": -1.95, "tensor": [[-2.75, 0, -0.07], [0, -1.02, 0], [-0.24, 0, -2.08]]}, {"site": "O3", "mean": -2.46, "tensor": [[-1.83, 1.56, -0.19], [1.68, -4.06, -0.05], [0.08, -0.51, -1.48]]}, {"site": "O4", "mean": -1.98, "tensor": [[-1.63, -0.72, -0.06], [-0.61, -2.37, -0.04], [0.02, 0.13, -1.94]]}]}, "ground_state": {"method": "r²SCAN", "program": "dft", "energy_above_hull_meV_per_atom": 76, "magnetic_order": "none"}, "notes_on_the_results": {"notes": ["The remaining notes are on the crystal's structure and ground state.", "The crystal's relaxation began in space group P1 with 10 atoms in the primitive cell, and ended within 0.03 Å of the higher symmetry of space group Cm."]}, "run_times": {"this_property": ["HSE06 single point (10 atoms, 3×3×3 k-mesh): 10 s on 16 vCPUs (Intel Xeon).", "HSE06 DFPT permittivity and Born charges with their ground state (10 atoms, 3×3×3 k-mesh, further k-points of its own for the field's response): 2.1 min on 16 vCPUs (Intel Xeon).", "Together these used 36 vCPU-minutes."]}}